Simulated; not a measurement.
{"material": "amorphous Al₅₃B₄₇ oxynitride with 15% N", "family": "silicate glasses and oxynitrides", "design": {"base": "Al", "second": "B", "second_percent": 47, "third": null, "third_percent": 0, "fourth": null, "fourth_percent": 0, "nitrogen": 15}, "nominal_atomic_percent": {"Al": 22.13, "B": 19.62, "N": 8.74, "O": 49.51}, "method": "The learned potential PET-MAD-S 1.6 cooled 6 melts of about 103 atoms (starting temperature 3400 to 3800 K) at 94 to 110 K/ps, with its pressure corrected to DFT's, to 45% of their starting temperature, and then to 300 K in a few ps. r²SCAN+rVV10 then relaxed each glass's atoms and volume at 0 K. Springs kept the hot anions from pairing. So fast a quench leaves more disorder than a real glass has, and the composition may really crystallise or unmix. VASP then calculated the cells in r²SCAN+rVV10 at one k-point, without spin. A cell counts as relaxed if no force is over 0.15 eV/Å. A learned potential proposes how the ions follow a strain or a field, and directions in which it slides are pinned. That can leave one cell's modulus a fifth too high. The moduli are Voigt's averages, an upper bound. Neighbours are counted within 1.32 times the cation's usual distance to its three nearest anions, and their means are over the cations. The mean bond length averages each kind of bond's median. The formation energy is from the elements' crystals and molecules, whose runs had their own cutoff and k-meshes, with no correction. The electrons' responses are plain r²SCAN's. The spectrum is of independent electrons on a finer mesh, with the empty bands raised by HSE06's shift. Tauc's line is fitted where α is 30,000 to 200,000 per cm, and no gap is given where it ends well below the cells' lowest transitions. The index is at 633 nm, from ε∞ in a finite field, with that spectrum's dispersion.", "check_against_measurements": {"summary": "Against measurements on dense films and bulk glasses of oxides and oxynitrides, this method's mean error, and its root-mean-square error in a change, were: density 1% low and 5% (45 cases); Young's modulus 18% low and 21% (29 cases); index 1% high and 3% (34 cases); dielectric constant κ 3% low and 37% (76 cases); Tauc gap 13% low and 23% (31 cases, and 1 with no value). Over amorphous materials of all sorts, they were 1% high and 2% for 50 bond lengths, and 1% high and 13% for 53 coordination numbers. No formation energy or thermal conductivity was compared.", "properties": {"density": {"bar": "met", "least_change_taken_as_resolved": "12%"}, "Young's modulus": {"bar": "missed, with an error in a change of 21% (23% among films), against a bar of 11% and 64% for predicting no change", "least_change_taken_as_resolved": "26%"}, "refractive index": {"bar": "missed, with an error in a change of 4.1% among films, against a bar of 3.5% and 19% for predicting no change", "least_change_taken_as_resolved": "7%"}, "dielectric constant κ": {"bar": "missed, with an error in a change of 37% (45% among films), against a bar of 15% and 90% for predicting no change", "least_change_taken_as_resolved": "45%"}, "Tauc gap": {"bar": "missed, with an error in a change of 23%, against a bar of 9% and 39% for predicting no change", "least_change_taken_as_resolved": "26%"}, "mean bond length": {"bar": "missed, with an error in a change of 2.7% among films, against a bar of 2% and 22% for predicting no change", "least_change_taken_as_resolved": "4%"}, "mean coordination number": {"bar": "missed, with an error in a change of 13% (15% among films), against a bar of 10% and 69% for predicting no change", "least_change_taken_as_resolved": "17%"}}}, "density_g_per_cm3": {"mean": 2.614, "standard_error": 0.047, "cells": 6}, "youngs_modulus_gpa": {"mean": 109.674, "standard_error": 8.225, "cells": 6}, "refractive_index": {"mean": 1.654, "standard_error": 0.012, "cells": 4}, "static_dielectric_constant": {"mean": 6.467, "standard_error": 0.087, "cells": 4}, "tauc_gap_ev": {"mean": 5.9, "standard_error": 0.091, "cells": 4}, "mean_coordination": {"mean": 3.802, "standard_error": 0.029, "cells": 6}, "mean_bond_length_angstrom": {"mean": 1.663, "standard_error": 0.005, "cells": 6}, "formation_energy_ev_per_atom": {"mean": -2.589, "standard_error": 0.007, "cells": 6}, "reuss_lower_bound_on_youngs_modulus_gpa": 100.499, "neighbours": {"Al": {"N": {"number": 0.606, "median_distance_angstrom": 1.868}, "O": {"number": 3.883, "median_distance_angstrom": 1.814}}, "B": {"N": {"number": 0.752, "median_distance_angstrom": 1.438}, "O": {"number": 2.273, "median_distance_angstrom": 1.385}}, "N": {"Al": {"number": 1.537, "median_distance_angstrom": 1.868}, "B": {"number": 1.685, "median_distance_angstrom": 1.438}}, "O": {"Al": {"number": 1.739, "median_distance_angstrom": 1.814}, "B": {"number": 0.899, "median_distance_angstrom": 1.385}}}, "spectrum": {"note": "Near and below the gap it includes the defect states that so fast a quench leaves.", "photon_energy_ev": [4.9, 5.4, 5.9, 6.4, 6.9, 7.4, 7.9, 8.4, 8.9], "epsilon_2": [0.004, 0.025, 0.033, 0.138, 0.378, 0.648, 1.061, 1.274, 1.613]}, "notes_on_the_results": {"remarks": ["HSE06's highest filled and lowest empty levels at Γ, which may be a defect's, lie 4.65, 5.49, 5.31, 4.97 eV apart in the cells. It puts the six levels on each side of the gap 1.00 eV further apart, on average, than r²SCAN does.", "Tauc's line is fitted to the cells' mean r²SCAN spectrum of independent electrons, raised by that much, where α is 30,000 to 200,000 cm⁻¹. α first reaches 10,000 cm⁻¹ at 6.20 eV and 100,000 cm⁻¹ at 7.20 eV.", "The cells' own indices are 1.639, 1.684, 1.631, 1.663, and those cells' mean density is 2.629 g/cm³."]}, "run_times": ["melt and quench on the learned potential PET-MAD-S 1.6 (with VASP's single points, to correct its pressure), 6 runs (103 atoms): 4,595 to 6,765 s each on 4 vCPUs (AMD EPYC, Intel Xeon).", "r²SCAN+rVV10 relaxation in VASP, 6 runs (103 atoms): 263 to 413 s each on 16 vCPUs (AMD EPYC, Intel Xeon).", "r²SCAN response to a field in VASP, 4 runs (103 atoms): 659 to 1,118 s each on 16 vCPUs (AMD EPYC, Intel Xeon).", "r²SCAN+rVV10 force constants in VASP, 4 runs (103 atoms): 462 to 672 s each on 16 vCPUs (AMD EPYC, Intel Xeon).", "r²SCAN+rVV10 elastic constants in VASP, 6 runs (103 atoms): 606 to 1,034 s each on 16 vCPUs (AMD EPYC).", "HSE06 levels in VASP, 4 runs (103 atoms): 96 to 214 s each on 16 vCPUs (AMD EPYC).", "r²SCAN optical spectrum in VASP, 4 runs (103 atoms): 327 to 571 s each on 16 vCPUs (AMD EPYC, Intel Xeon)."]}